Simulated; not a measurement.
{"formula": "Sb2TeSe2", "space_group": "R3m", "property": "point defect", "of": {"defect": "Mn on Sb's site", "site": ["Sb", "3a", 0, 0, 0.2097]}, "method": {"name": "r²SCAN+rVV10 supercell at one k-point, searched from several starting structures in PBEsol, corrected for its size, and set against HSE06's band edges", "program": "VASP 6.6.1, with our DFT code for the band edges and the permittivity, and pydefect 0.10.1 for the correction", "known_error": "Twenty-nine levels of Ti to Cu, nearly all in tetrahedral semiconductors, were 0.2 eV from measured ones on average, but both in gaps of over 3.5 eV were 0.8 too high; formation energies were 0.5 eV off for Schottky and Frenkel pairs, nearly all in halides, and a like calculation of neutral oxygen vacancies was 0.8 eV off."}, "notes": ["Charges from +4 to −2 were calculated, in a supercell of 50 atoms whose images lie 10.9 Å apart. There, at one mean-value k-point, away from Γ, VASP relaxed 39 defect structures with PBEsol, and then, with r²SCAN+rVV10, the best at each charge that the defect held. A relaxation stops, often at its first step in the second functional, once it is predicted to gain under 4 meV more in the first or 8 meV in the second, and that gain is counted. One that runs out of steps may have up to 50 meV left. The size correction (after Kumagai and Oba) uses a static permittivity of 21 to 189 by axis. Of two sites it is on the one that is lowest at a charge of +4, by 0.00 eV in PBEsol. Its other charges were started only there, and on another site its levels may differ.", "Where Mn has a partly filled d or f shell, its levels are less sure, since r²SCAN misplaces such a shell.", "Only the nearest neighbours are listed, so longer bonds may be left out.", "The remaining notes are on the crystal's structure and ground state.", "The ground state's two gaps alone don't show whether spin–orbit coupling has inverted the bands.", "Without spin–orbit coupling, a narrow gap in r²SCAN+rVV10 of a compound of Sb, Te, Hg or Tl can be too wide as well as too narrow.", "With spin–orbit coupling a gap in r²SCAN+rVV10 is usually too narrow, unless the bands are inverted, so it needn't be nearer the real one than the gap without."], "caution": "Some of these results are doubtful; see the notes after them.", "values": {"host_band_gap_eV": 0.64, "stable_charges": [0, -1], "further_charges_may_be_stable": true, "transition_levels": [{"charges": "0/-1", "above_valence_band_eV": null, "below_conduction_band_eV": null}], "formation_energy_with_fermi_level_at_valence_band_top_eV": {"0": null, "-1": 0.25}, "formation_energy_with_fermi_level_in_mid_gap_eV": -0.07, "growth_for_these_energies": {"favours_the_defect": "most", "chemical_potentials_from_elements_at_0_K_eV": {"Mn": -1.63, "Sb": -0.36}, "in_equilibrium_with": ["the phases into which the crystal would decompose, in its place", "elemental Te", "solid Sb₂Te₂Se from the Materials Project", "solid MnSb₂Se₄ from the Materials Project"]}, "unpaired_electrons": {"-1": 5}}, "structure": {"cell": {"a": 4.116, "c": 29.679}, "sites": [["Sb", "3a", 0, 0, 0], ["Sb", "3a", 0, 0, 0.2097], ["Te", "3a", 0, 0, 0.3928], ["Se", "3a", 0, 0, 0.6041], ["Se", "3a", 0, 0, 0.8258]], "relaxed_in": "r²SCAN+rVV10", "starting_structure": "a calculated one from the Materials Project"}, "ground_state": {"method": "r²SCAN+rVV10", "program": "our DFT code", "energy_above_hull_meV_per_atom": 9, "magnetic_order": "none"}, "notes_on_the_results": {"notes": ["Aligned by the mean electrostatic potential, HSE06's valence-band top lies 0.07 eV below r²SCAN+rVV10's, and its conduction-band bottom 0.03 eV above r²SCAN+rVV10's, whose gap is 0.54 eV with the supercell's settings. These values leave out spin–orbit coupling, which narrows the ground state's gap by 0.33 eV. Unless it is said below, a deep level stays put while those edges move, so its depth changes by that edge's shift.", "The level (0/−1) isn't given: a further hole may well be held like the one before it, but this method can't show how deeply. It isn't known whether the defect can turn positive.", "At a charge of −1, with five unpaired electrons and 96% of the atoms' spin on one Mn, it has 6 Se at 2.68 to 2.83 Å, where Sb had 6 Se at 2.81 to 2.99 Å.", "These energies put the crystal 9 meV per atom above its competing phases of other formulas, which is within the functional's error, so it is taken as level with them, which narrows the chemical potentials' range or fixes them.", "These further numbers aren't settled. A state at a charge of 0 isn't counted, since some of the charge is in a band. If it is counted, then by r²SCAN+rVV10's own states, at +4, +2, +1, 0, −1 and −2, (0/−1) lies 0.06 eV inside the valence band. A carrier in a wide orbital is counted from its band edge there, and moves with it from r²SCAN to HSE06. The energy of so spread a hole depends on the cell. At its one k-point, the perfect crystal's highest filled level lies 0.11 eV below the valence-band top.", "These numbers aren't settled, and are only for information. With the Fermi level at the valence-band top, the formation energy came out at 0.25 eV or less at a charge of 0. A bound isn't a run's energy, but that of the next charge with a weakly bound carrier added.", "With the Fermi level at the valence-band top, the formation energy is 2.81 eV at a charge of +4, 2.61 eV at +2 and 3.84 eV at −2. By these runs those charges are never stable, and in a larger cell the defect may not keep them.", "Elemental Mn is taken as antiferromagnetic, body-centred cubic δ-Mn. That came out below α-Mn, the real form at room temperature, in the collinear magnetic orders that we calculated. With the Fermi level less than 0.39 eV below the conduction-band bottom its energy is below zero, so it would form until it had pushed the Fermi level back.", "The remaining notes are on the crystal's structure and ground state.", "Learned potentials relaxed some other structures of this formula and put them higher, and DFT didn't calculate them, so one may still be lower."]}, "run_times": {"this_property": ["Our DFT code, r²SCAN single point, 2 runs (5 atoms): 7 s (100 k-points) and 10 s (338 k-points) on 4 vCPUs (AMD EPYC).", "Our DFT code, r²SCAN single point with band energies, 4 runs (5 atoms): from 7 s (144 k-points, bands at 4 k-points) to 17 s (200 k-points, bands at 104 k-points) on 4 vCPUs (AMD EPYC), summing to 45 s.", "Our DFT code, HSE06 single point with band energies (5 atoms, 121 k-points, bands at 8 k-points): 1.9 min on 16 vCPUs (AMD EPYC).", "Our DFT code, r²SCAN DFPT Γ-point phonons, permittivity and Born charges with their ground state (5 atoms, 338 k-points, 3,267-point k-mesh for the density and further k-points of its own for the field's response): 74 s on 16 vCPUs (AMD EPYC).", "pydefect, finite-size charge corrections, 37 runs: 2 to 4 s each on 4 vCPUs, summing to 96 s.", "Its runs, timed or not, include those on the perfect crystal, and any on an element, but not those behind its hull of competing phases."]}}